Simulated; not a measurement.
{"series": "The hops that limit the travel of guests with a vacancy of Zn in zinc-blende ZnSe, at the charge -1", "what_changes": "the guest", "about": "These values are gathered from the members' own records, and the series may have further members that aren't given here. A pair of members is compared in the methods that have both. The methods disagree on it if two put it in opposite orders, each by more than any stated margin, and it's otherwise too close to tell if one is within that margin. Signs are counted likewise. A percentage is null where the mean size is within the margin. Agreement between methods doesn't show that they're right.", "quantities": [{"quantity": "the migration volume, in Å³", "methods_and_checks": ["Plane-wave PAW DFT, from supercells' stresses, with each method on its own lattice. This kind missed its check against measurements. The main methods missed five measured migration volumes, all small, by 93% of their mean size on average. Only one was in a host with a gap, germanium, where r²SCAN has the right sign but over twice the size. No saddle's anisotropy was checked. A migration volume can depend on the supercell's size, mostly in oxides and Ge. In r²SCAN a larger supercell changed 13 of 77 migration volumes by over 10% and 0.5 Å³, with a median of 19% among those. Ten of them were among the 32 in oxides, and two among the five in Ge."], "members": [{"member": "Al on a site of Zn paired with a vacancy of Zn", "note": "The atom that moves most is Al.", "r²SCAN": -5.5, "HSE06": -6.8, "PBEsol": -4.4}, {"member": "Ga on a site of Zn paired with a vacancy of Zn", "note": "The atom that moves most is Ga.", "r²SCAN": -3.6, "HSE06": -4.5, "PBEsol": -2.8}, {"member": "In on a site of Zn paired with a vacancy of Zn", "note": "The atom that moves most is Zn.", "r²SCAN": 2.9, "HSE06": 3.6, "PBEsol": 0.9}, {"member": "Sc on a site of Zn paired with a vacancy of Zn", "note": "The atom that moves most is Zn.", "r²SCAN": 1.8, "HSE06": 2.4, "DD-r²SCAN": 2.1}], "agreement": {"margin": 0.7, "all methods": {"on_each_member's_sign": {"agree": 4, "disagree": 0}, "on_each_pair's_order": {"agree": 6, "disagree": 0}}, "HSE06 against r²SCAN": {"on_each_member's_sign": {"agree": 4, "disagree": 0}, "on_each_pair's_order": {"agree": 6, "disagree": 0}, "mean_difference": -0.225, "mean_absolute_difference_as_percent_of_the_mean_size": 25.4, "mean_absolute_difference_in_changes_between_members_as_percent_of_their_mean_size": 24.5}, "PBEsol against r²SCAN": {"on_each_member's_sign": {"agree": 3, "disagree": 0}, "on_each_pair's_order": {"agree": 3, "disagree": 0}, "mean_difference": -0.0333, "mean_absolute_difference_as_percent_of_the_mean_size": 32.5, "mean_absolute_difference_in_changes_between_members_as_percent_of_their_mean_size": 36.9}}}]}